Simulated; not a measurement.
{"formula": "TbAl3(BO3)4", "space_group": "R32", "property": "band gap under pressure", "method": {"name": "r²SCAN, from cells of slightly less and more volume with the shape and atoms relaxed, at 0 K", "program": "our DFT code", "known_error": "In our tests of r²SCAN on nine mostly stiff crystals without moments, the gap's dE/d ln V was on average 1.0 eV from the measured one and its dE/dP 7 meV per GPa, though a soft crystal's error per GPa can be many times that; none of those tests used our PAW files with 4f in the core."}, "notes": ["With 4f held in the core, the band edges are those of the other electrons, and the real crystal may have a 4f level between them.", "The remaining notes are on the crystal's structure and ground state.", "Tb is calculated as trivalent, with its 4f electrons held in the core, so their moment and levels are left out. Its PAW file is pslibrary's, regenerated with an added f projector that was set by agreement with VASP.", "Tb's filled 4f level can really lie above the anions' bands, and narrow the gap greatly.", "The gap in r²SCAN is usually too narrow, unless a real 4f level lies inside it."], "values": {"gap_slope_with_pressure_meV_per_GPa": 12.8, "gap_slope_with_log_volume_eV": -2.51, "least_direct_gap_slope_with_log_volume_eV": -2.37, "hydrostatic_bulk_modulus_GPa": 197}, "structure": {"cell": {"a": 9.291, "c": 7.231}, "sites": [["Tb", "3a", 0, 0, 0], ["Al", "9d", 0.5558, 0, 0], ["B", "3b", 0, 0, 0.5], ["B", "9e", 0.4428, 0, 0.5], ["O", "9e", 0.5912, 0, 0.5], ["O", "9e", 0.8512, 0, 0.5], ["O", "18f", 0.0332, 0.2175, 0.1885]], "relaxed_in": "r²SCAN", "starting_structure": "a measured one from the Crystallography Open Database"}, "ground_state": {"method": "r²SCAN", "program": "our DFT code", "energy_above_hull_meV_per_atom": 0, "band_gap_eV": 6.2, "magnetic_order_without_4f_moments": "none"}, "notes_on_the_results": {"notes": ["With 2% less and more volume (steps of 0.02 in ln V), and the shape and atoms relaxed, the pressure changes by +4.09 and −3.78 GPa, which is a bulk modulus of 197 GPa. Each 1% of volume changes a by 0.23% and c by 0.55%.", "The r²SCAN gap changes by +47 meV when squeezed and by −53 meV when stretched, so dE/d ln V is −2.51 eV and dE/dP is 12.8 meV per GPa.", "The least direct gap changes by +44 meV when squeezed and by −51 meV when stretched, so its dE/d ln V is −2.37 eV and its dE/dP is 12.1 meV per GPa."]}, "run_times": {"this_property": ["Our DFT code, r²SCAN relaxation in a fixed cell, 5 runs (20 atoms, 208 k-points): from 11 s (2 steps) to 25 s (5 steps) on 16 vCPUs (AMD EPYC), summing to 84 s.", "Our DFT code, r²SCAN single point with band energies, 3 runs (20 atoms, 4×4×4 k-mesh): from 15 s (bands at 35 k-points) to 17 s (bands at 34 k-points) on 4 vCPUs (AMD EPYC), summing to 48 s.", "Together these used 26 vCPU-minutes."]}}